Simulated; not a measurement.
{"material": "amorphous B₂Ti₂O₇ on AlGaAs₂", "family": "amorphous insulators on silicon, germanium and other cubic channels", "design": {"channel": "AlGaAs2", "host": "B", "guest": "Ti", "share": 0.5, "nitrogen": 0}, "what": "one periodic stack of amorphous B₂Ti₂O₇ and AlGaAs₂(001), with two interfaces", "formula": "Al24Ga24Ti26As40B26O103", "method": "A stack is periodic, with two abrupt interfaces on AlGaAs₂(001), and has no native oxide, interlayer, hydrogen or fixed charge. Both of the channel's faces end in Al and Ga. The insulator has just enough extra anions to take the electrons of the faces' cut bonds. The channel is an unstrained, ordered cell of eight atoms, and not a random alloy. The insulator was melted and quenched between the faces by the learned potential PET-MAD, with every mass set to 25 u, under restraints that keep the channel whole, its back bonds free of anions, the anions apart and the film unpolarised. Then r²SCAN relaxed it for up to about eight steps at one k-point, with the channel's inner planes held, and lined up the two sides by the potentials at their atoms. The insulator's edges are medians over 6 cells of the glass alone, which PET-MAD quenched and r²SCAN relaxed. They are from PBE0 with 1/ε∞ of exact exchange, in one snapshot of PET-MAD's zero-point and 300 K vibrations. The channel's edges are HSE06's at r²SCAN's lattice, with the valence edge raised as spin–orbit coupling raises r²SCAN's. The code is our DFT code, but for the channel's lattice and spin–orbit shift and the glass's ε∞, which are VASP's.", "check_against_measurements": {"summary": "This method failed its check, against internal photoemission from one group on 12 channels and photoemission from seven groups on silicon. Between channels, a change in the insulator's conduction edge over the channel's valence edge was 0.68 eV off (root mean square), where 0.5 was allowed and predicting no change gives 0.70. A change of insulator was 0.69 eV off for electrons, against 0.64, and 0.87 for holes, against 0.92. Without silica, both were about twice as far off as predicting no change. Against internal photoemission, the conduction edges of insulators other than silica lay 0.5 eV too low on silicon, on average, and 0.5 eV too high on germanium. Barriers for holes were 0.7 eV too high on average, and Al₂O₃'s and HfO₂'s on silicon 0.9 to 2.3 eV too high. Nine of the alloy channels weren't compared, SiGe among them. The channel's gap, which the barrier for electrons subtracts, is unchecked, as are the density, the permittivity and the bonds.", "properties": {}}, "caveats": ["The potential feels no long-range field, and it sets where the ions near the interface end up, and so the interface's dipole. Melting eight pairs again in r²SCAN moved their mean barriers by up to 0.7 eV, and the standard errors leave that out.", "A stack has a gap if r²SCAN gives it over 0.3 eV at its one k-point. The others are averaged in, and the mean is unsound if they are the majority.", "By our own rule, a cell is partly crystallised if its cations' strongest Bragg peak is over half a perfect crystal's. Glassy ones have 0.15 to 0.4 of it, and some lie between.", "The hybrid's gaps of these glasses can miss those of real films by about 2 eV either way. Silica's is 9.9 eV against a measured 8.9 (Afanas'ev and Stesmans, 2000)."], "this_stack": {"electron_barrier_ev": 1.077, "hole_barrier_ev": 3.359, "r2scan_gap_at_one_k_point_ev": 1.717}, "mean_of_all_stacks": {"electron_barrier_ev": 0.359, "hole_barrier_ev": 4.077, "percent_with_a_gap": 90.0}, "partly_crystallised": false, "strongest_bragg_peak_of_the_cations": 0.174, "mean_atom_of_the_channel_faces": {"bonds_to_insulator_anions": 2.125, "bonds_to_insulator_cations": 0.25, "bonds_along_the_face": 0.0, "share_with_under_four_bonds": 0.0}, "largest_force_left_ev_angstrom": 0.131, "quench_ps": 14.1, "structure_from_learned_potential": {"lattice_angstrom": [[11.347, 0.0, 0.0], [0.0, 11.347, 0.0], [0.0, 0.0, 32.531]], "sites_fractional": [["Al", 0.9741, 0.9857, 0.4396], ["Ga", 0.2651, 0.2741, 0.4204], ["Al", 0.0223, 0.5513, 0.4588], ["Ga", 0.2521, 0.7274, 0.4391], ["Al", 0.5352, 0.0421, 0.4378], ["Ga", 0.7435, 0.2505, 0.4262], ["Al", 0.4824, 0.4892, 0.4337], ["Ga", 0.7693, 0.7732, 0.4317], ["As", 0.1092, 0.3909, 0.392], ["As", 0.3815, 0.1199, 0.3912], ["As", 0.12, 0.867, 0.3985], ["As", 0.3801, 0.6302, 0.3898], ["As", 0.6187, 0.3813, 0.3886], ["As", 0.8799, 0.1224, 0.3905], ["As", 0.6236, 0.8859, 0.3937], ["As", 0.8886, 0.6231, 0.3974], ["Al", 0.0035, 0.2533, 0.3488], ["Ga", 0.2445, 0.993, 0.3512], ["Al", 0.0022, 0.7488, 0.3502], ["Ga", 0.2472, 0.501, 0.3492], ["Al", 0.5002, 0.2501, 0.3468], ["Ga", 0.7519, 0.002, 0.3479], ["Al", 0.5035, 0.7557, 0.3488], ["Ga", 0.7548, 0.505, 0.3501], ["As", 0.1246, 0.125, 0.3052], ["As", 0.3754, 0.375, 0.3052], ["As", 0.1246, 0.625, 0.3052], ["As", 0.3754, 0.875, 0.3052], ["As", 0.6246, 0.125, 0.3052], ["As", 0.8754, 0.375, 0.3052], ["As", 0.6246, 0.625, 0.3052], ["As", 0.8754, 0.875, 0.3052], ["Al", 0.0, 0.0, 0.2616], ["Ga", 0.25, 0.25, 0.2616], ["Al", 0.0, 0.5, 0.2616], ["Ga", 0.25, 0.75, 0.2616], ["Al", 0.5, 0.0, 0.2616], ["Ga", 0.75, 0.25, 0.2616], ["Al", 0.5, 0.5, 0.2616], ["Ga", 0.75, 0.75, 0.2616], ["As", 0.1246, 0.375, 0.218], ["As", 0.3754, 0.125, 0.218], ["As", 0.1246, 0.875, 0.218], ["As", 0.3754, 0.625, 0.218], ["As", 0.6246, 0.375, 0.218], ["As", 0.8754, 0.125, 0.218], ["As", 0.6246, 0.875, 0.218], ["As", 0.8754, 0.625, 0.218], ["Al", 0.0, 0.25, 0.1744], ["Ga", 0.25, 0.0, 0.1744], ["Al", 0.0, 0.75, 0.1744], ["Ga", 0.25, 0.5, 0.1744], ["Al", 0.5, 0.25, 0.1744], ["Ga", 0.75, 0.0, 0.1744], ["Al", 0.5, 0.75, 0.1744], ["Ga", 0.75, 0.5, 0.1744], ["As", 0.1246, 0.125, 0.1308], ["As", 0.3754, 0.375, 0.1308], ["As", 0.1246, 0.625, 0.1308], ["As", 0.3754, 0.875, 0.1308], ["As", 0.6246, 0.125, 0.1308], ["As", 0.8754, 0.375, 0.1308], ["As", 0.6246, 0.625, 0.1308], ["As", 0.8754, 0.875, 0.1308], ["Al", 0.9978, 0.0013, 0.0887], ["Ga", 0.2443, 0.2559, 0.0888], ["Al", 0.003, 0.5005, 0.0853], ["Ga", 0.2494, 0.7479, 0.086], ["Al", 0.5044, 0.9921, 0.0889], ["Ga", 0.7515, 0.249, 0.0893], ["Al", 0.5026, 0.5015, 0.0877], ["Ga", 0.7519, 0.7413, 0.0872], ["As", 0.1156, 0.3653, 0.0422], ["As", 0.3826, 0.1299, 0.0515], ["As", 0.1098, 0.87, 0.0425], ["As", 0.3748, 0.6205, 0.0444], ["As", 0.6316, 0.3751, 0.046], ["As", 0.8824, 0.1344, 0.0465], ["As", 0.6093, 0.8485, 0.0455], ["As", 0.8835, 0.631, 0.0392], ["Al", 0.0098, 0.2401, 0.9875], ["Ga", 0.2257, 0.0291, 0.0179], ["Al", 0.9569, 0.7936, 0.9915], ["Ga", 0.2665, 0.4728, 0.0049], ["Al", 0.476, 0.2759, 0.0067], ["Ga", 0.7509, 0.983, 0.0222], ["Al", 0.4888, 0.7228, 0.9915], ["Ga", 0.7907, 0.4636, 0.004], ["O", 0.608, 0.4474, 0.743], ["O", 0.2299, 0.5199, 0.7202], ["O", 0.0495, 0.424, 0.5692], ["O", 0.9434, 0.6391, 0.4939], ["B", 0.8493, 0.741, 0.8418], ["Ti", 0.8095, 0.3481, 0.9205], ["O", 0.6863, 0.2545, 0.7257], ["O", 0.6308, 0.1556, 0.4526], ["O", 0.814, 0.9846, 0.8942], ["O", 0.0172, 0.5912, 0.8964], ["O", 0.408, 0.8385, 0.9718], ["O", 0.5442, 0.2109, 0.9639], ["B", 0.2536, 0.1293, 0.9526], ["O", 0.1285, 0.3715, 0.911], ["O", 0.677, 0.7019, 0.691], ["O", 0.0632, 0.1626, 0.5545], ["O", 0.4141, 0.8421, 0.7051], ["O", 0.4681, 0.0059, 0.6259], ["Ti", 0.4083, 0.3592, 0.5514], ["O", 0.2631, 0.0338, 0.5199], ["O", 0.8704, 0.4934, 0.7439], ["B", 0.4502, 0.9094, 0.8769], ["O", 0.8934, 0.3721, 0.6422], ["O", 0.3499, 0.42, 0.6513], ["Ti", 0.7283, 0.0911, 0.7089], ["O", 0.0819, 0.6539, 0.7446], ["B", 0.151, 0.3576, 0.5782], ["O", 0.4983, 0.0089, 0.4889], ["O", 0.85, 0.0166, 0.6795], ["O", 0.4231, 0.9235, 0.8368], ["B", 0.0585, 0.3065, 0.8853], ["Ti", 0.1587, 0.5299, 0.9121], ["O", 0.1061, 0.2367, 0.8561], ["O", 0.3138, 0.193, 0.9266], ["Ti", 0.4356, 0.0184, 0.7281], ["O", 0.1011, 0.8986, 0.6807], ["Ti", 0.9405, 0.5226, 0.6265], ["Ti", 0.5173, 0.3009, 0.727], ["O", 0.8451, 0.7473, 0.7325], ["O", 0.6559, 0.6214, 0.6254], ["O", 0.7175, 0.3864, 0.8779], ["O", 0.362, 0.918, 0.9051], ["Ti", 0.5457, 0.1434, 0.6207], ["O", 0.9081, 0.6731, 0.8141], ["B", 0.4006, 0.9236, 0.6049], ["O", 0.4871, 0.2681, 0.6709], ["Ti", 0.4376, 0.3001, 0.9115], ["B", 0.5963, 0.512, 0.9466], ["O", 0.2684, 0.583, 0.8745], ["O", 0.6922, 0.1682, 0.6491], ["O", 0.2346, 0.024, 0.8269], ["B", 0.6466, 0.1557, 0.9568], ["B", 0.4158, 0.3249, 0.6426], ["O", 0.3574, 0.9605, 0.7721], ["Ti", 0.7703, 0.3767, 0.7593], ["O", 0.8602, 0.9139, 0.9836], ["O", 0.3564, 0.4028, 0.4439], ["O", 0.5634, 0.6157, 0.9645], ["O", 0.8813, 0.1739, 0.5879], ["Ti", 0.8412, 0.6801, 0.5315], ["B", 0.3349, 0.971, 0.8129], ["O", 0.9889, 0.7431, 0.9441], ["O", 0.6883, 0.5807, 0.5317], ["O", 0.3058, 0.875, 0.6249], ["B", 0.8143, 0.3298, 0.5023], ["B", 0.6471, 0.6129, 0.4921], ["O", 0.0504, 0.0631, 0.4761], ["O", 0.5242, 0.4366, 0.9265], ["O", 0.3867, 0.3935, 0.7415], ["O", 0.3501, 0.4906, 0.5166], ["O", 0.5666, 0.5535, 0.4716], ["O", 0.8324, 0.3422, 0.4619], ["Ti", 0.1903, 0.4134, 0.6636], ["O", 0.7401, 0.0147, 0.5106], ["O", 0.6783, 0.0476, 0.9724], ["O", 0.6266, 0.2781, 0.8239], ["O", 0.1628, 0.3244, 0.6177], ["O", 0.0479, 0.1327, 0.712], ["O", 0.667, 0.6911, 0.7636], ["B", 0.5977, 0.1815, 0.8481], ["O", 0.5652, 0.8894, 0.8882], ["Ti", 0.628, 0.1394, 0.5148], ["Ti", 0.3759, 0.9256, 0.5132], ["O", 0.1598, 0.3057, 0.7021], ["O", 0.491, 0.5585, 0.8197], ["Ti", 0.7931, 0.2683, 0.6191], ["B", 0.995, 0.4175, 0.531], ["O", 0.2144, 0.2599, 0.4754], ["B", 0.3593, 0.9166, 0.9463], ["B", 0.6908, 0.3737, 0.8374], ["B", 0.8104, 0.922, 0.5044], ["O", 0.0853, 0.534, 0.6502], ["O", 0.2047, 0.5599, 0.9625], ["O", 0.8892, 0.6071, 0.5791], ["O", 0.4256, 0.2684, 0.6048], ["B", 0.9603, 0.6915, 0.9077], ["O", 0.3094, 0.0373, 0.6928], ["O", 0.9623, 0.1324, 0.9509], ["O", 0.9723, 0.0887, 0.8017], ["O", 0.8043, 0.071, 0.7585], ["O", 0.8583, 0.8989, 0.4632], ["O", 0.2621, 0.4836, 0.7911], ["O", 0.5311, 0.1946, 0.8827], ["B", 0.7292, 0.7176, 0.7285], ["O", 0.4335, 0.6541, 0.7413], ["O", 0.764, 0.8211, 0.8303], ["O", 0.233, 0.3348, 0.5484], ["O", 0.1757, 0.5893, 0.4609], ["O", 0.3256, 0.8095, 0.4804], ["O", 0.6013, 0.1223, 0.5714], ["O", 0.2539, 0.7259, 0.7117], ["O", 0.7302, 0.258, 0.5184], ["B", 0.7275, 0.6453, 0.6582], ["B", 0.3768, 0.7379, 0.7202], ["O", 0.6945, 0.3742, 0.5961], ["B", 0.2944, 0.4612, 0.7515], ["O", 0.8793, 0.3909, 0.5315], ["O", 0.8737, 0.7386, 0.8835], ["O", 0.7175, 0.4768, 0.9516], ["B", 0.9961, 0.1354, 0.5878], ["O", 0.166, 0.1583, 0.9814], ["O", 0.8401, 0.8422, 0.5343], ["O", 0.4241, 0.8913, 0.5655], ["Ti", 0.9275, 0.6369, 0.7599], ["Ti", 0.2608, 0.8923, 0.6778], ["O", 0.2876, 0.008, 0.9629], ["O", 0.7116, 0.71, 0.4807], ["O", 0.371, 0.3632, 0.8671], ["O", 0.7401, 0.1991, 0.9338], ["O", 0.6442, 0.075, 0.8371], ["O", 0.8415, 0.6065, 0.6596], ["O", 0.8961, 0.3555, 0.9762], ["O", 0.463, 0.1686, 0.7492], ["O", 0.4906, 0.4821, 0.5771], ["Ti", 0.6956, 0.9379, 0.8596], ["Ti", 0.838, 0.0434, 0.9436], ["O", 0.0576, 0.4338, 0.4956], ["O", 0.0407, 0.0768, 0.6207], ["O", 0.1625, 0.2108, 0.7667], ["B", 0.1831, 0.6327, 0.7257], ["B", 0.1244, 0.2147, 0.7266], ["Ti", 0.0053, 0.0263, 0.6728], ["Ti", 0.121, 0.1351, 0.8133], ["Ti", 0.3509, 0.4985, 0.8378], ["B", 0.8814, 0.1398, 0.7793], ["O", 0.3718, 0.3643, 0.9849], ["O", 0.4882, 0.2647, 0.5212], ["O", 0.938, 0.3137, 0.8914], ["O", 0.5959, 0.0089, 0.7119], ["Ti", 0.1503, 0.1398, 0.5081], ["O", 0.87, 0.2611, 0.7788], ["Ti", 0.2399, 0.4367, 0.4864], ["Ti", 0.6383, 0.5171, 0.5834], ["Ti", 0.5541, 0.5808, 0.7687], ["O", 0.733, 0.4498, 0.8092]]}, "structure_after_r2scan": {"lattice_angstrom": [[11.347, 0.0, 0.0], [0.0, 11.347, 0.0], [0.0, 0.0, 32.531]], "sites_fractional": [["Al", 0.9747, 0.9831, 0.4377], ["Ga", 0.2642, 0.272, 0.4198], ["Al", 0.0238, 0.541, 0.4553], ["Ga", 0.2518, 0.7254, 0.4386], ["Al", 0.5341, 0.0409, 0.436], ["Ga", 0.7451, 0.2514, 0.4254], ["Al", 0.4831, 0.4863, 0.4332], ["Ga", 0.7698, 0.7697, 0.4303], ["As", 0.109, 0.39, 0.3919], ["As", 0.3794, 0.1188, 0.3906], ["As", 0.1211, 0.865, 0.398], ["As", 0.381, 0.6292, 0.39], ["As", 0.6193, 0.3805, 0.388], ["As", 0.88, 0.1218, 0.3901], ["As", 0.6241, 0.8836, 0.3933], ["As", 0.8879, 0.6214, 0.3961], ["Al", 0.0027, 0.2529, 0.3485], ["Ga", 0.2439, 0.9921, 0.3504], ["Al", 0.0017, 0.7485, 0.3496], ["Ga", 0.2479, 0.5015, 0.3491], ["Al", 0.4996, 0.2493, 0.3466], ["Ga", 0.7513, 0.0014, 0.3477], ["Al", 0.5033, 0.755, 0.3486], ["Ga", 0.7544, 0.505, 0.3493], ["As", 0.1246, 0.125, 0.3052], ["As", 0.3754, 0.375, 0.3052], ["As", 0.1246, 0.625, 0.3052], ["As", 0.3754, 0.875, 0.3052], ["As", 0.6246, 0.125, 0.3052], ["As", 0.8754, 0.375, 0.3052], ["As", 0.6246, 0.625, 0.3052], ["As", 0.8754, 0.875, 0.3052], ["Al", 0.0, 0.0, 0.2616], ["Ga", 0.25, 0.25, 0.2616], ["Al", 0.0, 0.5, 0.2616], ["Ga", 0.25, 0.75, 0.2616], ["Al", 0.5, 0.0, 0.2616], ["Ga", 0.75, 0.25, 0.2616], ["Al", 0.5, 0.5, 0.2616], ["Ga", 0.75, 0.75, 0.2616], ["As", 0.1246, 0.375, 0.218], ["As", 0.3754, 0.125, 0.218], ["As", 0.1246, 0.875, 0.218], ["As", 0.3754, 0.625, 0.218], ["As", 0.6246, 0.375, 0.218], ["As", 0.8754, 0.125, 0.218], ["As", 0.6246, 0.875, 0.218], ["As", 0.8754, 0.625, 0.218], ["Al", 0.0, 0.25, 0.1744], ["Ga", 0.25, 0.0, 0.1744], ["Al", 0.0, 0.75, 0.1744], ["Ga", 0.25, 0.5, 0.1744], ["Al", 0.5, 0.25, 0.1744], ["Ga", 0.75, 0.0, 0.1744], ["Al", 0.5, 0.75, 0.1744], ["Ga", 0.75, 0.5, 0.1744], ["As", 0.1246, 0.125, 0.1308], ["As", 0.3754, 0.375, 0.1308], ["As", 0.1246, 0.625, 0.1308], ["As", 0.3754, 0.875, 0.1308], ["As", 0.6246, 0.125, 0.1308], ["As", 0.8754, 0.375, 0.1308], ["As", 0.6246, 0.625, 0.1308], ["As", 0.8754, 0.875, 0.1308], ["Al", 0.9985, 0.0007, 0.0881], ["Ga", 0.2442, 0.2563, 0.0884], ["Al", 0.0036, 0.5009, 0.0848], ["Ga", 0.2501, 0.748, 0.086], ["Al", 0.5036, 0.9931, 0.0883], ["Ga", 0.7514, 0.2493, 0.0894], ["Al", 0.5018, 0.5024, 0.0872], ["Ga", 0.7516, 0.7423, 0.087], ["As", 0.119, 0.3682, 0.0403], ["As", 0.3825, 0.1317, 0.0501], ["As", 0.1106, 0.8697, 0.0411], ["As", 0.3756, 0.6226, 0.043], ["As", 0.6314, 0.3747, 0.0455], ["As", 0.8821, 0.1345, 0.0458], ["As", 0.609, 0.8493, 0.0443], ["As", 0.8842, 0.6335, 0.0384], ["Al", 0.0072, 0.2399, 0.9885], ["Ga", 0.2264, 0.0294, 0.0166], ["Al", 0.9575, 0.7959, 0.9903], ["Ga", 0.2711, 0.4751, 0.0017], ["Al", 0.4765, 0.2773, 0.0053], ["Ga", 0.7503, 0.9844, 0.0205], ["Al", 0.4914, 0.7267, 0.9907], ["Ga", 0.7896, 0.466, 0.0043], ["O", 0.6352, 0.4485, 0.7418], ["O", 0.2426, 0.5298, 0.7169], ["O", 0.0541, 0.4192, 0.5688], ["O", 0.944, 0.6308, 0.4902], ["B", 0.8627, 0.7546, 0.838], ["Ti", 0.8125, 0.3525, 0.9212], ["O", 0.6991, 0.2554, 0.7229], ["O", 0.6314, 0.1535, 0.4504], ["O", 0.8197, 0.9949, 0.8918], ["O", 0.0343, 0.6119, 0.8907], ["O", 0.411, 0.8409, 0.9692], ["O", 0.5468, 0.2149, 0.9622], ["B", 0.2556, 0.1329, 0.9516], ["O", 0.1379, 0.386, 0.901], ["O", 0.6801, 0.6856, 0.6893], ["O", 0.069, 0.1684, 0.5531], ["O", 0.4149, 0.8592, 0.7044], ["O", 0.4713, 0.0103, 0.6242], ["Ti", 0.4134, 0.3627, 0.5491], ["O", 0.2647, 0.031, 0.518], ["O", 0.8893, 0.4939, 0.7431], ["B", 0.4606, 0.9138, 0.8743], ["O", 0.8932, 0.3722, 0.637], ["O", 0.3568, 0.4269, 0.6481], ["Ti", 0.7331, 0.0937, 0.7068], ["O", 0.0896, 0.6623, 0.7391], ["B", 0.1572, 0.355, 0.5778], ["O", 0.5006, 0.0081, 0.4875], ["O", 0.855, 0.0219, 0.6765], ["O", 0.426, 0.9211, 0.8343], ["B", 0.0595, 0.3148, 0.8814], ["Ti", 0.171, 0.5421, 0.9068], ["O", 0.0966, 0.2347, 0.8533], ["O", 0.3149, 0.1971, 0.9251], ["Ti", 0.4377, 0.0363, 0.727], ["O", 0.1061, 0.9122, 0.6822], ["Ti", 0.9489, 0.521, 0.6236], ["Ti", 0.5381, 0.313, 0.7239], ["O", 0.8446, 0.7429, 0.7306], ["O", 0.669, 0.6073, 0.6232], ["O", 0.7196, 0.3928, 0.8785], ["O", 0.3784, 0.9338, 0.9037], ["Ti", 0.5504, 0.1465, 0.6179], ["O", 0.9211, 0.6827, 0.8111], ["B", 0.4023, 0.9295, 0.6032], ["O", 0.5025, 0.2849, 0.6681], ["Ti", 0.441, 0.3033, 0.911], ["B", 0.5972, 0.5154, 0.9455], ["O", 0.2858, 0.5908, 0.87], ["O", 0.6964, 0.1672, 0.6459], ["O", 0.2346, 0.0205, 0.8275], ["B", 0.6491, 0.1591, 0.9553], ["B", 0.4257, 0.3335, 0.6399], ["O", 0.3603, 0.9821, 0.7714], ["Ti", 0.7901, 0.3777, 0.7594], ["O", 0.8613, 0.9166, 0.9818], ["O", 0.3571, 0.3988, 0.4427], ["O", 0.5641, 0.6193, 0.9629], ["O", 0.8834, 0.1657, 0.5844], ["Ti", 0.8471, 0.6744, 0.5289], ["B", 0.3375, 0.9756, 0.8125], ["O", 0.9921, 0.7492, 0.9425], ["O", 0.6981, 0.572, 0.5296], ["O", 0.3034, 0.8878, 0.6229], ["B", 0.8191, 0.3271, 0.5007], ["B", 0.6519, 0.6065, 0.4909], ["O", 0.0483, 0.0611, 0.4749], ["O", 0.5258, 0.4417, 0.9239], ["O", 0.4196, 0.4323, 0.7385], ["O", 0.3536, 0.4929, 0.514], ["O", 0.5694, 0.5476, 0.4712], ["O", 0.8349, 0.3466, 0.4605], ["Ti", 0.1995, 0.4149, 0.6622], ["O", 0.7421, 0.0084, 0.5084], ["O", 0.6795, 0.0501, 0.9704], ["O", 0.6358, 0.2838, 0.8229], ["O", 0.1694, 0.3217, 0.6175], ["O", 0.0482, 0.1511, 0.7084], ["O", 0.667, 0.6803, 0.7617], ["B", 0.6037, 0.1873, 0.8469], ["O", 0.5761, 0.8897, 0.8834], ["Ti", 0.633, 0.1324, 0.5118], ["Ti", 0.379, 0.9235, 0.5121], ["O", 0.1807, 0.3103, 0.7033], ["O", 0.5022, 0.5513, 0.8159], ["Ti", 0.7962, 0.2641, 0.6148], ["B", 0.9995, 0.4123, 0.5306], ["O", 0.2135, 0.2568, 0.4748], ["B", 0.3672, 0.924, 0.9447], ["B", 0.7044, 0.3755, 0.8377], ["B", 0.8137, 0.9161, 0.5021], ["O", 0.094, 0.5322, 0.6477], ["O", 0.2144, 0.5621, 0.958], ["O", 0.8988, 0.6031, 0.5763], ["O", 0.4316, 0.2724, 0.6029], ["B", 0.9712, 0.7058, 0.9044], ["O", 0.315, 0.0543, 0.6904], ["O", 0.9638, 0.1378, 0.9493], ["O", 0.9786, 0.0761, 0.7979], ["O", 0.8068, 0.0673, 0.7561], ["O", 0.8595, 0.8951, 0.4608], ["O", 0.2728, 0.4821, 0.7876], ["O", 0.5368, 0.1992, 0.8813], ["B", 0.7303, 0.7066, 0.7271], ["O", 0.4344, 0.6716, 0.7401], ["O", 0.7782, 0.8336, 0.825], ["O", 0.2399, 0.3374, 0.548], ["O", 0.1764, 0.5859, 0.4596], ["O", 0.3283, 0.8085, 0.4794], ["O", 0.6012, 0.1211, 0.5685], ["O", 0.2597, 0.7349, 0.7056], ["O", 0.7369, 0.2498, 0.515], ["B", 0.7368, 0.6342, 0.6567], ["B", 0.3794, 0.7524, 0.7179], ["O", 0.6879, 0.3584, 0.591], ["B", 0.3113, 0.4766, 0.7482], ["O", 0.8837, 0.3836, 0.5312], ["O", 0.8861, 0.7555, 0.8796], ["O", 0.7174, 0.4782, 0.9515], ["B", 0.0005, 0.136, 0.5858], ["O", 0.1669, 0.1603, 0.9799], ["O", 0.8451, 0.8367, 0.5316], ["O", 0.4278, 0.8913, 0.5646], ["Ti", 0.9383, 0.6413, 0.7576], ["Ti", 0.2647, 0.908, 0.6762], ["O", 0.2911, 0.0116, 0.9614], ["O", 0.7131, 0.7056, 0.4794], ["O", 0.3764, 0.3613, 0.8646], ["O", 0.7427, 0.2031, 0.9327], ["O", 0.6471, 0.0802, 0.8343], ["O", 0.8533, 0.6046, 0.658], ["O", 0.8967, 0.3583, 0.976], ["O", 0.4677, 0.1889, 0.7461], ["O", 0.4952, 0.4873, 0.5747], ["Ti", 0.7061, 0.9451, 0.8564], ["Ti", 0.8411, 0.0467, 0.9426], ["O", 0.0606, 0.4302, 0.4951], ["O", 0.0466, 0.0805, 0.619], ["O", 0.1688, 0.2037, 0.7655], ["B", 0.1914, 0.6414, 0.7208], ["B", 0.1329, 0.2204, 0.7256], ["Ti", 0.0099, 0.0367, 0.6717], ["Ti", 0.1224, 0.1311, 0.8122], ["Ti", 0.3613, 0.4956, 0.8354], ["B", 0.8894, 0.1323, 0.7762], ["O", 0.3759, 0.3661, 0.9813], ["O", 0.4919, 0.2688, 0.5188], ["O", 0.9417, 0.3249, 0.8912], ["O", 0.5953, 0.0196, 0.709], ["Ti", 0.1506, 0.1361, 0.5063], ["O", 0.885, 0.2536, 0.7752], ["Ti", 0.2416, 0.4363, 0.4853], ["Ti", 0.6449, 0.508, 0.5807], ["Ti", 0.5471, 0.5741, 0.7634], ["O", 0.7618, 0.4432, 0.81]]}, "definitions": "The barrier for holes is the channel's valence edge less the insulator's, and that for electrons is the insulator's conduction edge less the channel's. By our own rule, the glass's valence edge passes over one filled level for every 20 anions, which in oxides usually puts it 0.2 to 0.7 eV under the highest, and with nitrogen can put it further. Its conduction edge passes over up to as many empty levels that are spread over fewer than ten atoms.", "run_times": ["r²SCAN and HSE06 on the channel's crystal in our DFT code (8 atoms): 41 s on 16 vCPUs (AMD EPYC).", "melt, quench and vibrations of the glass with PET-MAD, 6 runs (110 atoms): 1,914 to 2,860 s each on 4 vCPUs (AMD EPYC).", "r²SCAN relaxation of the glass in our DFT code, 6 runs (110 atoms): 242 to 987 s each on 16 vCPUs (AMD EPYC, Intel Xeon).", "levels of the glass in our DFT code, once with HSE06 and twice with dielectric-dependent PBE0, 6 runs (110 atoms): 272 to 730 s each on 16 vCPUs (AMD EPYC, Intel Xeon).", "melt and quench of the insulator on the channel with PET-MAD, 10 runs (243 atoms): 1,064 to 1,293 s each on 16 vCPUs (AMD EPYC).", "r²SCAN relaxation of the stack in our DFT code, 10 runs (243 atoms): 284 to 983 s each on 16 vCPUs (Intel Xeon)."]}